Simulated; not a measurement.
{"formula": "Pd6CuAg", "space_group": "P4/mmm", "property": "optical response and colour of a metal", "method": {"name": "r²SCAN", "program": "dft", "known_error": "In our tests on 21 metals, its reflectance near 633 nm missed the measured one by 4 percentage points in the median, but by 19 to 28 in copper, TiN and AuAl₂, and in an earlier test by 38 in VN."}, "notes": ["The spectrum is that of independent particles, without local fields or spin–orbit coupling. The free electrons' damping isn't calculated, but taken as 0.1 eV. The transitions between bands are smeared by 0.1 eV, and their lifetimes, which would smooth peaks and dips, are left out.", "A reflectance is a flat surface's at normal incidence, and the colour is that of its mirror reflection in daylight. They and ε are means over polarisations. The film is free-standing and has that mean ε, and the sunlight is AM1.5G. The sphere is far smaller than the wavelength, and a value for a range is a mean over photon energy.", "These are the figures of the magnetic order that is given, and can change much with that order. The plasma energy and colour can be far off if the moments are false.", "The lowest plasmon is taken as the first energy at which ε₁ rises through zero with an ε₂ under 2, or under 5 if that zero is sharp. The strongest peak of energy loss can lie far higher."], "caution": "The crystal's structure or ground state is in some doubt; see the notes after the results.", "values": {"unscreened_plasma_energy_of_free_electrons_eV": 6.23, "least_unscreened_plasma_energy_over_polarisations_eV": 6.11, "polarisation_of_plasmon_and_onset": "none, as they are those of the mean ε", "lowest_plasmon_eV": 7.47, "interband_onset_eV": null, "reflectance_percent": {"450 nm": 62, "550 nm": 65, "633 nm": 68, "650 nm": 69}, "permittivity_at_633_nm": {"ε1": -12, "ε2": 17}, "interband_ε2": {"0.5 eV": 64, "0.75 eV": 35, "1 eV": 34, "1.25 eV": 26, "1.5 eV": 22, "2 eV": 17, "3 eV": 9.9, "5 eV": 5.1}, "plasmonic_quality_−ε1/ε2_at_633_nm": 0.7, "colour_CIELAB": {"L*": 85, "a*": 1, "b*": 3, "C*": 3}, "sunlight_absorbed_by_an_opaque_piece_percent": 28, "daylight_through_a_10_nm_film_percent": 25, "width_of_hyperbolic_range_eV": 0.0, "absorption_of_a_small_sphere_in_water_um2_per_um3": {"400 to 700 nm": 17, "700 to 1350 nm": 3.8}, "mean_interband_ε2_from_800_to_2500_nm": 34}, "structure": {"cell": {"a": 3.894, "c": 7.8}, "sites": [["Pd", "1a", 0, 0, 0], ["Pd", "1b", 0, 0, 0.5], ["Pd", "4i", 0, 0.5, 0.2404], ["Cu", "1c", 0.5, 0.5, 0], ["Ag", "1d", 0.5, 0.5, 0.5]], "relaxed_in": "r²SCAN", "starting_structure": "a calculated one from the Alexandria database"}, "ground_state": {"method": "r²SCAN", "program": "dft", "energy_above_hull_meV_per_atom": 7, "magnetic_order": "ferromagnetic", "kind_of_order_is_decided_in_this_method": false}, "notes_on_the_results": {"notes": ["The free electrons' plasma energy is 6.23 eV (6.3 across c and 6.1 along c). With the transitions between bands, the lowest plasmon lies at 7.47 eV, where the mean ε₁ rises through zero and ε₂, with the free electrons' part, is 2.0. By axis, the lowest plasmons are: 7.46 eV across c and 7.48 eV along c.", "The mean ε₂ of the transitions between bands is already over 1 at 0.3 eV, the lowest energy that is looked at, so no onset is given. A clear window, in which it stays under 1 just above the plasmon, is looked for only where the plasmon lies under 5 eV.", "The absorption of a small sphere of it in water has no strong, clear peak between 0.5 and 5 eV, but rises to 100 μm² per μm³ by 5 eV. The sphere's plasmon needs ε₁ near −3.5 and a small ε₂.", "The remaining notes are on the crystal's structure and ground state.", "The magnetic order is undecided, since the lowest states are too close to rank with confidence. DFT often gives a metal weak moments that the real one lacks, so this one's may not be real."]}, "run_times": {"this_property": ["r²SCAN single point with independent-particle optics (8 atoms, 810 k-points, 405-point k-mesh for the optics, 143 bands, k·p interpolation between the k-points, spin-polarised): 3.8 min on 4 vCPUs (AMD EPYC)."]}}